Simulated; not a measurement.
{"formula": "TiF4", "space_group": "C2/c", "property": "refractive index and optical absorption", "method": {"name": "r²SCAN+rVV10 by independent particles, moved to HSE06's gap, without excitons, local fields, phonons or spin–orbit coupling", "program": "dft", "known_error": "In our tests on 54 crystals with direct gaps over 1.2 eV, it missed the refractive index measured below the gap by 3% on average, while Abbe numbers were about a quarter too high, and absorption near the edge was often only half the measured."}, "notes": ["Local fields would lower the index and the absorption most for light polarised perpendicular to its chains.", "The onsets share the error of HSE06's gap. We have no test on such crystals, and in our tests on other compounds of early transition metals HSE06 was usually wider than the measured gap, mostly an edge of absorption, by 0.4 to 1.0 eV.", "Coordinates of k are in the reciprocal axes of the conventional cell.", "The remaining notes are on the crystal's structure and ground state.", "The gap of a halide in r²SCAN+rVV10 is typically 25 to 35% too narrow, by our tests."], "caution": "The crystal's structure or ground state is in some doubt; see the notes after the results.", "structure": {"cell": {"a": 5.564, "b": 11.514, "c": 4.853, "beta": 124.2}, "sites": [["Ti", "4e", 0, 0.0907, 0.25], ["F", "8f", 0.2163, 0.0499, 0.7059], ["F", "8f", 0.252, 0.1843, 0.265]], "relaxed_in": "r²SCAN+rVV10", "starting_structure": "a calculated one from the Alexandria database"}, "values": {"refractive_index_at_long_wavelengths": 1.61, "electronic_permittivity": 2.58, "refractive_index_at_589_nm": 1.62, "refractive_index_at_589_nm_by_polarisation": {"nearly perpendicular to the ab plane": 1.59, "along b": 1.61, "at 3° from a": 1.68}, "birefringence_at_long_wavelengths": 0.08, "birefringence_at_589_nm": 0.084, "abbe_number": 48, "onset_of_direct_absorption_at_1_per_μm_eV": 7.34, "onset_above_band_gap_eV": 0.1, "onset_of_direct_absorption_at_10_per_μm_eV": 7.4, "direct_absorption_at_589_nm_per_μm": 0, "efficiency_of_an_ideal_solar_cell_0.5_μm_thick_by_direct_absorption_percent": 0.0}, "ground_state": {"method": "r²SCAN+rVV10", "program": "dft", "energy_above_hull_meV_per_atom": 30, "magnetic_order": "none"}, "notes_on_the_results": {"notes": ["Every transition is moved up by 1.64 eV, which makes the least direct gap 7.32 eV, as in HSE06. The band gap in HSE06 is 7.24 eV, and without phonons nothing is absorbed between the two.", "The transition across r²SCAN+rVV10's least direct gap, at the zone-boundary point k = (0, 1, 0), is forbidden or nearly so: its Kane energy 2|p|²/m is under 0.01 eV. The first transition at that point whose mean Kane energy is 1 eV or more lies 0.63 eV higher. But absorption is strong just above that gap, so the transition across the least direct gap doesn't describe the edge.", "The polarisations' onsets lie close together: their spread, from where one reaches 1 per μm to where all do, is 0.06 eV.", "Up to 14 eV, the mean ε₂, smoothed by 0.1 eV, has peaks of 4.7 at 8.1 eV and 5.1 at 10.5 eV.", "The remaining notes are on the crystal's structure and ground state.", "The crystal lies 30 meV per atom above another structure of this formula, one from our own calculations in space group P-42_1m.", "Another structure of this formula, one from the Materials Project in space group Pnma, lies 21 meV per atom below the crystal."]}, "run_times": {"this_property": ["HSE06 single point with band energies (10 atoms, 40 k-points, bands at 6 k-points): 10 s on 16 vCPUs (AMD EPYC).", "r²SCAN+rVV10 single point with independent-particle optics (10 atoms, 128 k-points, 64-point k-mesh for the optics, 81 bands, k·p interpolation between the k-points): 34 s on 4 vCPUs (AMD EPYC).", "r²SCAN+rVV10 single point with independent-particle optics (10 atoms, 128 k-points, 1 k-point for the optics, 31 empty bands): 18 s on 4 vCPUs (AMD EPYC).", "Together these used 6.1 vCPU-minutes."]}}